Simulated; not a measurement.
{"formula": "La7CoCl12", "space_group": "R-3", "property": "refractive index and optical absorption", "method": {"name": "r²SCAN+rVV10 by independent particles, moved to HSE06's gap, without excitons, local fields, phonons or spin–orbit coupling", "program": "dft"}, "notes": ["The onsets share the error of HSE06's gap. In our tests on eight compounds of Cr, Fe, Co or Ni without moments, HSE06's gap was always wider than the measured one, by 0.5 to 2.3 eV, about as much as it lay above plain r²SCAN's.", "Coordinates of k are in the reciprocal axes of the conventional cell."], "caution": "Some of these results are doubtful; see the notes after them.", "values": {"refractive_index_at_long_wavelengths": 2.87, "electronic_permittivity": 8.24, "refractive_index_at_589_nm": 2.01, "refractive_index_at_589_nm_by_polarisation": {"across c": 2.07, "along c": 1.96}, "birefringence_at_long_wavelengths": 0.324, "birefringence_at_589_nm": 0.108, "abbe_number": null, "onset_of_direct_absorption_at_1_per_μm_eV": 0.63, "onset_above_band_gap_eV": 0.04, "onset_of_direct_absorption_at_10_per_μm_eV": 0.81, "direct_absorption_at_589_nm_per_μm": 17, "efficiency_of_an_ideal_solar_cell_0.5_μm_thick_by_direct_absorption_percent": 18.0}, "structure": {"cell": {"a": 14.703, "c": 10.62}, "sites": [["La", "3a", 0, 0, 0], ["La", "18f", 0.0333, 0.1675, 0.3525], ["Co", "3b", 0, 0, 0.5], ["Cl", "18f", 0.0214, 0.5771, 0.1561], ["Cl", "18f", 0.0361, 0.1656, 0.8356]], "relaxed_in": "r²SCAN+rVV10", "starting_structure": "a calculated one from the Alexandria database"}, "ground_state": {"method": "r²SCAN+rVV10", "program": "dft", "energy_above_hull_meV_per_atom": 109, "magnetic_order": "none"}, "notes_on_the_results": {"notes": ["The shift to HSE06's gap, of 0.32 eV, is probably set by d or f levels. It would then be false for the other transitions, and this spectrum far from the real one.", "Every transition is moved up by 0.32 eV, which makes the least direct gap 0.62 eV, as in HSE06. The band gap in HSE06 is 0.59 eV, and without phonons nothing is absorbed between the two.", "The transition across r²SCAN+rVV10's least direct gap, at a point near k = (0.3, −0.01, 0.16), is forbidden or nearly so: its Kane energy 2|p|²/m is under 0.01 eV. No transition at that point up to 3.0 eV higher has a mean Kane energy of 1 eV.", "The polarisations' onsets lie close together: their spread, from where one reaches 1 per μm to where all do, is 0.06 eV.", "Up to 8 eV, the mean ε₂, smoothed by 0.1 eV, has 6 peaks, of which the lowest in energy and the most prominent are 11 at 0.9 eV, 4.2 at 1.4 eV, 4.9 at 4.2 eV and 3.3 at 5.2 eV.", "Light of 589 nm lies above the direct gap, so the index there is the real part of a complex one, which we haven't tested and which can change fast with the wavelength. The mean index doesn't rise from 656 nm to 486, where it is 2.09 and 2.05, so it has no Abbe number.", "Sunlight (AM1.5G) offers 62.9 mA/cm² above the band gap of 0.59 eV, of which a film 500 nm thick on a mirror, with no reflection at its front, absorbs 61.3. With only the radiative loss of a perfect absorber with that gap, a film's efficiency would be 18.0%. That is as uncertain as the absorption near the edge.", "The shift exceeds the gap that it corrects, so the strength of the absorption near the edge is uncertain. r²SCAN+rVV10 misplaces the f levels of La, so the transitions from or to them are unreliable.", "Where absorption is strong near so narrow a direct gap, a small error in that gap changes the index greatly, even at long wavelengths. So the index, the permittivity and any birefringence may be far off.", "If this gap lies between the filled and the empty d levels of Co, HSE06 may overstate it, since in pyrite it sets such levels over 1 eV farther apart than GW does (Zhang and Jiang, 2021, Front. Chem. 9, 747972). The onsets would then be too high, and the index too low.", "The remaining notes are on the crystal's structure and ground state.", "In r²SCAN+rVV10, a gap as narrow as this crystal's is often half the real one, or less."], "on_the_method": {"known_error": "In our test on pyrite, in which so large a shift was set by d levels, this method put the edge of absorption over 1 eV too high."}}, "run_times": {"this_property": ["HSE06 single point with band energies, 3 runs (20 atoms, 3×3×3 k-mesh): from 69 s (bands at 5 k-points) to 1.9 min (bands at 18 k-points) on 32 vCPUs (Intel Xeon), summing to 5.0 min.", "HSE06 single point (20 atoms, 3×3×3 k-mesh): 35 s on 32 vCPUs (Intel Xeon).", "r²SCAN+rVV10 single point with independent-particle optics (20 atoms, 4×4×4 k-mesh, 292 bands, k·p interpolation between the k-points): 80 s on 16 vCPUs (Intel Xeon).", "r²SCAN+rVV10 single point with independent-particle optics (20 atoms, 4×4×4 k-mesh, 1 k-point for the optics, 116 empty bands): 55 s on 16 vCPUs (Intel Xeon).", "Together these used 3.6 vCPU-hours."]}}